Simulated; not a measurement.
{"formula": "ZrTaC2", "space_group": "R-3m", "property": "phonon-limited electrical resistivity", "method": {"name": "Harmonic phonons and their coupling to the electrons by linear response in PBEsol, with spin–orbit coupling, and then the Boltzmann equation, whose result our own script scales to the converged plasma energy", "program": "dft", "known_error": "In our tests on 16 heavy metals it gave 0.6 to 1.3 times the measured resistivities, and typically 0.85 times."}, "notes": ["The mesh of phonons stands for a supercell 13 Å wide. The electrons' smearing of 0.4 eV, with which the phonons were calculated, can hide a weak charge-density wave. For the sums over the Fermi surface, the phonons and their coupling were interpolated onto a much denser mesh.", "The resistivity that is given without an axis is the inverse of the conductivity's mean over directions, the mean free path is a mean too, and the plasma energy a root mean square.", "The mean free path isn't scaled to the converged plasma energy, and its convergence with the mesh for the Fermi surface wasn't checked. With an eighth of the points on the mesh for the Fermi surface, the resistivity comes out within 1%, and the wire's differs by under 1%. The full mesh's density of states is within 3% of the converged one. The phonons' own mesh wasn't refined.", "In our tests on 19 superconductors, which were without spin–orbit coupling, λ in PBEsol missed the value inferred from experiment by a factor of 1.4 on average.", "It's in PBEsol since we don't run r²SCAN's linear response with spin–orbit coupling."], "caution": "Some of these results are doubtful; see the notes after them.", "values": {"resistivity_300K_microohm_cm": 16, "resistivity_by_axis_300K_microohm_cm": {"a": 16, "c": 14}, "resistivity_rise_300K_percent_per_K": 0.46, "resistivity_77K_microohm_cm": 1.5, "resistivity_of_8nm_wire_along_best_of_three_axes_300K_microohm_cm": 29, "current_weighted_mean_free_path_300K_nm": 7.0, "drude_lifetime_300K_fs": 8.6, "electronic_thermal_conductivity_by_wiedemann_franz_300K_W_per_m_K": 47, "plasma_energy_eV": 6.0, "plasma_energy_by_axis_eV": {"a": 5.9, "c": 6.3}, "root_mean_square_fermi_speed_1e6_m_per_s": 0.76, "states_of_both_spins_at_fermi_level_per_eV_per_atom": 0.29, "electron_phonon_coupling_lambda": 0.52, "transport_electron_phonon_coupling": 0.61, "phonon_energy_below_which_half_of_the_transport_coupling_lies_meV": 27, "phonon_energy_below_which_half_of_the_resistivity_at_77K_lies_meV": 17}, "structure": {"cell": {"a": 3.23, "c": 15.917}, "sites": [["Zr", "3a", 0, 0, 0], ["Ta", "3b", 0, 0, 0.5], ["C", "6c", 0, 0, 0.2452]], "relaxed_in": "r²SCAN", "starting_structure": "a calculated one from the Materials Project"}, "ground_state": {"method": "r²SCAN", "program": "dft", "energy_above_hull_meV_per_atom": 0, "magnetic_order": "none"}, "notes_on_the_results": {"notes": ["The values aren't for the structure given, but for the one to which it relaxes again in PBEsol without spin–orbit coupling, where its volume is 2.0% smaller.", "In μΩ cm, the resistivity is 1207 times the transport coupling, λ_tr, over the square of the plasma energy in eV, times 0.79 for how fully 300 K excites the phonons, and times 0.97 for the rest: the current favours the states that scatter least, and the bands change within kT of the Fermi level. The rise with temperature and the value at 77 K are by Ziman's formula, which at 77 K lay 10 to 80% above the full Boltzmann equation in our tests.", "The wire is a square one along c, the best of three directions at right angles, whose walls scatter every electron diffusely. Wires in other directions may differ: in our two tests on cubic metals, they gave up to 7% more in NiAl, and about twice as much in ReO₃."]}, "run_times": {"this_property": ["PBEsol single point (4 atoms, 196 k-points): 7 s on 4 vCPUs (AMD EPYC 7R43).", "PBEsol relaxation, 2 runs (4 atoms, 5 steps): 5 s (864 k-points) and 12 s (5,324 k-points) on 4 vCPUs (Intel Xeon 6975P-C).", "PBEsol+SOC DFPT electron–phonon coupling with its ground state, Boltzmann resistivity and Eliashberg equations (4 atoms, 864 k-points, 32-point q-mesh, 16,384-point fine k- and q-mesh): 17 min on 60 vCPUs (AMD EPYC).", "Together these used 17 vCPU-hours."]}}